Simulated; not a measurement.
{"formula": "BaBS3", "space_group": "P1", "property": "surface energy and band edges", "of": {"face": "(1 1 0)", "terminations": ["S, with S at 0.42 Å, half a plane of S at 0.57 Å and B at 0.95 Å beneath it as cut", "half a plane of S, with B at 1.25 Å beneath it as cut"]}, "method": {"name": "r²SCAN+rVV10 on a slab", "program": "dft"}, "notes": ["The cut isn't flat, but goes round some atoms.", "The cut breaks 10.9 Ba–S (3.11 to 3.64 Å) bonds per nm², for the two new faces together.", "The slab's two sides differ, so its energy and stress are their means, and any pair of numbers is in the order of the terminations.", "The slab is bare and stoichiometric. A learned potential (PET-OMat) chose its cut.", "The remaining notes are on the crystal's structure and ground state.", "The gap in r²SCAN+rVV10 is typically 20 to 30% too narrow, by our tests."], "caution": "Some of these results are doubtful; see the notes after them.", "structure": {"cell": {"a": 4.38, "b": 6.617, "c": 9.372, "alpha": 70.56, "beta": 78.41, "gamma": 89.7}, "sites": [["Ba", "1a", 0, 0, 0], ["Ba", "1a", 0.2081, 0.6814, 0.5655], ["B", "1a", 0.2783, 0.3272, 0.232], ["B", "1a", 0.5497, 0.592, 0.8777], ["S", "1a", 0.3848, 0.5874, 0.0752], ["S", "1a", 0.42, 0.0743, 0.2376], ["S", "1a", 0.5927, 0.3672, 0.8095], ["S", "1a", 0.638, 0.8687, 0.751], ["S", "1a", 0.8134, 0.6377, 0.3421], ["S", "1a", 0.9913, 0.3358, 0.3994]], "relaxed_in": "r²SCAN+rVV10", "starting_structure": "a calculated one from the Alexandria database", "slab": {"atoms": 50, "thickness_A": 17.1, "surface_cell": {"a": 7.92, "b": 9.37, "gamma": 80.4}}}, "values": {"mean_surface_energy_J_per_m2": null, "ionisation_energy_eV": null, "electron_affinity_eV": null}, "ground_state": {"method": "r²SCAN+rVV10", "program": "dft", "energy_above_hull_meV_per_atom": 55, "magnetic_order": "none"}, "notes_on_the_results": {"notes": ["As cut, the slab has an electric field inside, from a polar cut or from charge that passes between its sides, and it wasn't relaxed. Another termination of this face needn't have one. Such a field tilts a slab's levels, and makes its energy depend on its thickness. So its figures are unreliable, and none is given as a value."], "on_the_method": {"known_error": "None applies, since it gives no value."}}, "run_times": {"this_property": ["The learned potential PET-OMat, first guess at the structure, which DFT may not use (10 atoms): 10 s on 4 vCPUs (Intel Xeon).", "The learned potential PET-OMat, screening and relaxations of candidate slabs, 6 runs (at most 128 atoms): from 63 s (1 face) to 7.0 min (15 faces) on 16 vCPUs, summing to 14 min.", "r²SCAN+rVV10 single point, 25 runs: from 11 s (20 atoms, 48 k-points) to 11 min (120 atoms, 24 k-points, cell with vacuum) on 16 vCPUs, summing to 52 min.", "r²SCAN+rVV10 single point, 5 runs (10 atoms): from 7 s to 18 s (both of those: 72 k-points) on 4 vCPUs, summing to 67 s.", "r²SCAN+rVV10 single point with band energies (10 atoms, 36 k-points, bands at 1 k-point): 12 s on 4 vCPUs (Intel Xeon).", "HSE06 single point with band energies (10 atoms, 36 k-points, bands at 3 k-points): 27 s on 16 vCPUs (Intel Xeon).", "Together these used 18 vCPU-hours.", "These runs were for 9 cuts of its faces together."]}}